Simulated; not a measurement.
{"formula": "Sc4TaN5", "space_group": "Immm", "property": "band gap", "method": {"name": "HSE06, without phonons or spin–orbit coupling, but for the values that name the coupling", "program": "dft", "known_error": "In our tests HSE06 closed several narrow gaps, of up to 0.3 eV, and an optical one of 0.75 eV. A zero can also be false where the real crystal has a lower symmetry."}, "notes": ["The calculation keeps the crystal's symmetry, so it could miss a gap that needs orbitals or charges to order, or atoms to pair."], "values": {"band_gap_eV": 0.0, "band_gap_with_spin_orbit_eV": 0.0}, "structure": {"cell": {"a": 3.147, "b": 4.444, "c": 15.821}, "sites": [["Sc", "4i", 0, 0, 0.1995], ["Sc", "4i", 0, 0, 0.3991], ["Ta", "2a", 0, 0, 0], ["N", "2d", 0.5, 0, 0.5], ["N", "4j", 0.5, 0, 0.0966], ["N", "4j", 0.5, 0, 0.3001]], "relaxed_in": "r²SCAN", "starting_structure": "a calculated one from the Alexandria database"}, "ground_state": {"method": "r²SCAN", "program": "dft", "energy_above_hull_meV_per_atom": 37, "band_gap_eV": 0.0, "band_gap_with_spin_orbit_eV": 0.0, "magnetic_order": "none"}, "notes_on_the_results": {"notes": ["When HSE06 is made self-consistent with spin–orbit coupling, there is still no gap."]}, "run_times": {"this_property": ["HSE06 single point with band energies (10 atoms, 200 k-points, bands at 5 k-points): 1.8 min on 16 vCPUs (AMD EPYC).", "HSE06 single point (10 atoms, 200 k-points): 36 s on 16 vCPUs (AMD EPYC).", "r²SCAN+SOC single point with band energies (10 atoms, 288 k-points, with a search for the band edges over many further k-points): 17 s on 16 vCPUs (AMD EPYC).", "HSE06+SOC single point with band energies (10 atoms, 200 k-points, bands at 2 k-points): 8.1 min on 16 vCPUs (AMD EPYC).", "Together these used 2.9 vCPU-hours."]}}